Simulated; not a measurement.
{"formula": "Ce3Au6Sn5", "space_group": "Pmmn", "property": "magnetic ground state among collinear orders", "method": {"name": "r²SCAN", "program": "dft", "known_error": "On compounds of Ce, Yb and the actinides in our tests, it told rightly whether a magnet has a net moment or is an antiferromagnet in 29 of 41, and gave moments to 30 of 43 that have no magnetic order. Its competing phases and elements may have used any of our builds. Put on one zero, their energies agreed within 0.13 meV per atom in nine of ten, but about one magnetic run in fifty ended in another state."}, "notes": ["The moments are spins alone, and a site's is that within a sphere whose radius is about 0.4 of its atom's shortest bond.", "A label such as Ce1 counts that element's sites, in the structure's order.", "The values with spin–orbit coupling rest on a further run, with no atom moved and the spins started along c. All the others leave it out. A small change in Ce's spin doesn't show that the coupling matters little.", "The polarisation is averaged over about 0.1 eV.", "r²SCAN leaves the 4f electron of trivalent Ce at the Fermi level, which can make an insulator a metal. A partly filled 4f shell has several states in r²SCAN, and a calculation can end in one that is up to 0.1 eV per atom above the lowest.", "r²SCAN can give a metal moments that are too large, or that the real one lacks, and can choose the wrong order.", "The moment on Ce is the spin alone, without the orbital moment, which opposes the spin and is usually larger."], "caution": "Some of these results are doubtful; see the notes after them.", "values": {"magnetic_order": "ferrimagnetic", "kind_of_order_is_decided_in_this_method": false, "net_moment_μB_per_formula_unit": 1.14, "magnetisation_T": 0.041, "site_moments_μB": {"Ce1": 1.08, "Ce2": [1.01, -1.01]}, "spin_polarisation_at_fermi_level_percent": 3, "with_spin_orbit": {"sizes_of_spin_moments_μB": {"Ce": 1.01}, "net_spin_moment_μB_per_formula_unit": 1.14}, "without_it_on_the_same_k_points": {"sizes_of_spin_moments_μB": {"Ce": 1.03}, "net_spin_moment_μB_per_formula_unit": 1.16}, "list_of_orders": [{"order": "spins opposed in none of the Ce1–Ce2 pairs at 4.34 Å, none of the Ce2–Ce2 pairs at 5.85 Å and all at 5.99 Å", "energy_meV_per_magnetic_atom": -41}, {"order": "the ground state's order (spins opposed in half of the Ce1–Ce2 pairs at 4.34 Å, all of the Ce2–Ce2 pairs at 5.85 Å and all at 5.99 Å)", "energy_meV_per_magnetic_atom": -39}, {"order": "spins opposed in half of the Ce1–Ce2 pairs at 4.34 Å, none of the Ce2–Ce2 pairs at 5.85 Å and all at 5.99 Å", "energy_meV_per_magnetic_atom": -39}, {"order": "spins opposed in all of the Ce1–Ce2 pairs at 4.34 Å, half of the Ce2–Ce2 pairs at 5.85 Å and half at 5.99 Å", "energy_meV_per_magnetic_atom": -36}, {"order": "parallel spins", "energy_meV_per_magnetic_atom": 0}]}, "structure": {"origin_choice": 2, "cell": {"a": 4.611, "b": 13.76, "c": 10.293}, "sites": [["Ce", "2a", 0.25, 0.25, 0.2435], ["Ce", "4e", 0.25, 0.5656, 0.2463], ["Au", "2b", 0.25, 0.75, 0.0374], ["Au", "2b", 0.25, 0.75, 0.438], ["Au", "4e", 0.25, 0.1037, 0.9758], ["Au", "4e", 0.25, 0.5892, 0.6188], ["Sn", "2a", 0.25, 0.25, 0.7773], ["Sn", "4e", 0.25, 0.1079, 0.5249], ["Sn", "4e", 0.25, 0.5874, 0.8785]], "relaxed_in": "r²SCAN", "starting_structure": "a calculated one from the Materials Project"}, "ground_state": {"method": "r²SCAN", "program": "dft", "energy_above_hull_meV_per_atom": 0}, "notes_on_the_results": {"notes": ["By their coarse meshes of k-points, the list's energies can be several meV off.", "The magnetic order is undecided, since the lowest states are too close to rank with confidence. One of them has a net moment of 2.2 μB per formula unit, and the values are for another. Spins are opposed in half of the Ce1–Ce2 pairs at 4.34 Å and in none of the Ce1–Ce1 pairs at 4.61 Å.", "This is the lowest state found from 22 collinear starts. The list's distances and energies, per Ce, are from rougher runs with fewer k-points, on the structure relaxed from parallel spins. With the full k-points, and relaxed only where that promised a gain, this state lies 40 meV per Ce below the state that parallel spins led to. Relaxing this order promised next to no gain, so its structure is the one to which the parallel start relaxed. The order that is lowest in the list ends 17.0 meV per Ce above this one. The list leaves out further states, from −39 up."]}}